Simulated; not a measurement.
{"formula": "TaS4I", "space_group": "C2/c", "property": "Bader charges", "method": {"name": "r²SCAN+rVV10, with Bader's analysis of the density", "program": "our DFT code", "known_error": "In our tests on over 100 crystals, our DFT code's and VASP's mean charges of an element differed by 0.01 e in the median, and by about 0.3 e at most, in perchlorates, where our DFT code's match a calculation with all the electrons."}, "notes": ["A Bader charge is not an oxidation state: in a salt it's usually smaller, and in an alloy it also counts how the atoms share the space.", "Our own script averages the atoms' charges, and gives any maximum of the density on a bond between two like atoms of a non-metal or metalloid to those atoms.", "Electrons between the atoms, as in an electride, count as an atom's unless the density has a maximum there.", "The values leave out spin–orbit coupling."], "caution": "The crystal's structure or ground state is in some doubt; see the notes after the results.", "values": {"mean_charges_e": {"Ta": 1.94, "S": -0.45, "I": -0.13}, "mean_basin_volumes_Å3": {"Ta": 12.0, "S": 25.1, "I": 41.6}}, "structure": {"cell": {"a": 9.528, "b": 11.012, "c": 6.217, "beta": 109.22}, "sites": [["Ta", "4e", 0, 0.0004, 0.25], ["S", "8f", 0.0434, 0.1738, 0.5229], ["S", "8f", 0.1766, 0.1093, 0.0893], ["I", "4e", 0, 0.4853, 0.25]], "relaxed_in": "r²SCAN+rVV10", "starting_structure": "a calculated one from the Alexandria database"}, "ground_state": {"method": "r²SCAN+rVV10", "program": "our DFT code", "energy_above_hull_meV_per_atom": 32, "magnetic_order": "none"}, "notes_on_the_results": {"notes": ["The remaining notes are on the crystal's structure and ground state.", "The crystal's relaxation began in space group P-1 with 12 atoms in the primitive cell, and ended within 0.03 Å of the higher symmetry of space group C2/c.", "The ground state's bands, in r²SCAN+rVV10, touch or overlap only slightly, and that functional can close a real gap."]}, "run_times": {"this_property": ["Our DFT code, r²SCAN+rVV10 single point with Bader charges (12 atoms, 336 k-points): 25 s on 16 vCPUs (Intel Xeon)."]}}